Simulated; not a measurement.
{"formula": "Ba4Bi2O9", "space_group": "P-1", "property": "band gap under pressure", "method": {"name": "r²SCAN, from cells of slightly less and more volume with the shape and atoms relaxed, at 0 K", "program": "dft", "known_error": "In our tests of r²SCAN on nine mostly stiff crystals without moments, the gap's dE/d ln V was on average 1.0 eV from the measured one and its dE/dP 7 meV per GPa, though a soft crystal's error per GPa can be many times that."}, "notes": ["The slopes leave out spin–orbit coupling, which can change them.", "The remaining notes are on the crystal's structure and ground state.", "The gap in r²SCAN is typically 20 to 30% too narrow, by our tests."], "caution": "Some of these results are doubtful; see the notes after them.", "structure": {"cell": {"a": 6.242, "b": 8.797, "c": 11.012, "alpha": 113.94, "beta": 105.86, "gamma": 90.93}, "sites": [["Ba", "2i", 0.151, 0.3879, 0.3097], ["Ba", "2i", 0.1507, 0.9104, 0.3111], ["Ba", "2i", 0.3263, 0.3265, 0.6594], ["Ba", "2i", 0.4948, 0.7435, 0.9952], ["Bi", "1a", 0, 0, 0], ["Bi", "1c", 0, 0.5, 0], ["Bi", "2i", 0.3484, 0.8445, 0.6771], ["O", "2i", 0.0547, 0.7604, 1.0048], ["O", "2i", 0.0675, 0.8115, 0.5141], ["O", "2i", 0.1261, 0.9347, 0.8263], ["O", "2i", 0.2238, 0.425, 0.8883], ["O", "2i", 0.2553, 0.5732, 0.1871], ["O", "2i", 0.2858, 0.6229, 0.687], ["O", "2i", 0.3267, 0.112, 0.1364], ["O", "2i", 0.4318, 0.2324, 0.4375], ["O", "2i", 0.4349, 0.0906, 0.7291]], "relaxed_in": "r²SCAN", "starting_structure": "a guess, made by putting other elements into another crystal's structure, and relaxing or resizing it with learned potentials"}, "values": {"gap_slope_with_pressure_meV_per_GPa": null, "gap_slope_with_log_volume_eV": null, "least_direct_gap_slope_with_log_volume_eV": null, "hydrostatic_bulk_modulus_GPa": null}, "ground_state": {"method": "r²SCAN", "program": "dft", "energy_above_hull_meV_per_atom": 0, "band_gap_eV": 1.36, "band_gap_with_spin_orbit_eV": 1.39, "magnetic_order": "none"}, "notes_on_the_results": {"notes": ["Under pressure the structure rearranges, with atoms moving by up to 0.15 Å, so the numbers that follow may be far off, and don't count as results. With 2% less and more volume (steps of 0.02 in ln V), and the shape and atoms relaxed, the pressure changes by +1.29 and −1.34 GPa, which is a bulk modulus of 65.7 GPa. Each 1% of volume changes a by 0.16%, b by 0.30% and c by 0.12%, and the angles too. The r²SCAN gap changes by −10 meV when squeezed and by −34 meV when stretched. Those make no single slope. The squeezed side alone gives a dE/d ln V of 0.52 eV and the stretched side −1.70, and neither counts as a result. The least direct gap changes by +16 meV when squeezed and by −34 meV when stretched. Those make no single slope. The squeezed side alone gives a dE/d ln V of −0.82 eV and the stretched side −1.70, and neither counts as a result."]}, "run_times": {"this_property": ["r²SCAN relaxation in a fixed cell, 11 runs (30 atoms, 84 k-points): from 47 s (4 steps) to 3.4 min (6 steps) on 16 vCPUs, summing to 19 min.", "r²SCAN single point with band energies, 3 runs (30 atoms): from 26 s (24 k-points, bands at 80 k-points) to 33 s (20 k-points, bands at 79 k-points) on 16 vCPUs (AMD EPYC), summing to 85 s.", "Together these used 5.5 vCPU-hours."]}}